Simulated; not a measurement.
{"formula": "CoHF3", "space_group": "P2_1/c", "property": "magnetic ground state among collinear orders", "method": {"name": "r²SCAN+U+rVV10 (U = 2.3 eV on Co)", "program": "dft", "known_error": "On oxides and halides with a U in our tests, it told rightly whether a magnet has a net moment or is an antiferromagnet in 158 of 184, missed measured ordered moments by 0.3 μB on average, and gave an order to 10 of 11 that really have none. Its competing phases and elements may have used any of our builds. Put on one zero, their energies agreed within 0.13 meV per atom in nine of ten, but about one magnetic run in fifty ended in another state."}, "notes": ["The moments are spins alone, and a site's is that within a sphere whose radius is about 0.4 of its atom's shortest bond.", "A label such as F2 counts that element's sites, in the structure's order.", "In our tests on five chlorides and bromides, the gap in r²SCAN with a U was up to 1.5 eV too narrow. We have tested no fluoride, whose gap may be several eV too narrow."], "caution": "Some of these results are doubtful; see the notes after them.", "values": {"magnetic_order": "antiferromagnetic", "kind_of_order_is_decided_in_this_method": true, "net_moment_μB_per_formula_unit": 0.0, "site_moments_μB": {"Co": [2.64, -2.64], "F2": [0.05, -0.05]}, "list_of_orders": [{"order": "the ground state's order (spins opposed in none of the Co–Co pairs at 3.06 Å, none at 3.21 Å, all at 3.64 Å, all at 5.19 Å and none at 5.21 Å)", "energy_meV_per_magnetic_atom": -5.5}, {"order": "spins opposed in none of the Co–Co pairs at 3.06 Å, none at 3.21 Å, all at 3.64 Å, none at 5.19 Å and none at 5.21 Å", "energy_meV_per_magnetic_atom": -5.1}, {"order": "spins opposed in none of the Co–Co pairs at 3.06 Å, all at 3.21 Å, half at 3.64 Å, all at 5.19 Å and all at 5.21 Å", "energy_meV_per_magnetic_atom": -4.4}, {"order": "spins opposed in all of the Co–Co pairs at 3.06 Å, all at 3.21 Å, none at 3.64 Å, all at 5.19 Å and none at 5.21 Å", "energy_meV_per_magnetic_atom": -4.2}, {"order": "parallel spins", "energy_meV_per_magnetic_atom": 0}]}, "structure": {"cell": {"a": 5.465, "b": 5.2, "c": 7.283, "beta": 88.92}, "sites": [["Co", "4e", 0.1059, 0.2421, 0.4087], ["H", "4e", 0.4138, 0.7249, 0.102], ["F", "4e", 0.0671, 0.0815, 0.1595], ["F", "4e", 0.2285, 0.5828, 0.0338], ["F", "4e", 0.4573, 0.1607, 0.845]], "relaxed_in": "r²SCAN+U+rVV10 (U = 2.3 eV on Co)", "starting_structure": "a calculated one from the Alexandria database"}, "ground_state": {"method": "r²SCAN+U+rVV10", "program": "dft", "energy_above_hull_meV_per_atom": 35}, "notes_on_the_results": {"notes": ["By their coarse meshes of k-points, the list's energies can be several meV off.", "Spins are parallel out to 3.20 Å, and opposed in all of the Co–Co pairs at 3.64 Å and in all at 3.68 Å. The spins form alternating (102) layers, 3.1 Å apart.", "This is the lowest state found from 14 collinear starts. The list's distances and energies, per Co, are from rougher runs with fewer k-points, on the structure relaxed from parallel spins. With the two compared states relaxed and with the full k-points, this state lies 5.5 meV per Co below parallel spins. The list leaves out further states, from −4.1 up.", "The electrons with a U may settle in several states, and this is the lowest that a search found in this cell."]}}